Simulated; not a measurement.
{"formula": "RbFeS2", "space_group": "Immm", "property": "surface energy and band edges", "of": {"face": "(0 1 1)", "termination": "Rb, with S at 0.42 Å beneath it as cut"}, "method": {"name": "r²SCAN+rVV10 on a slab", "program": "dft"}, "notes": ["The cut breaks 16.9 Rb–S (3.43 to 3.71 Å) bonds per nm², for the two new faces together.", "The slab is bare and stoichiometric. A learned potential (PET-OMat) chose its cut and starting positions, from which r²SCAN+rVV10 relaxed it.", "The remaining notes are on the crystal's structure and ground state.", "A real form can lie above another if it is made at high pressure or temperature. DFT can also misrank two forms, as r²SCAN puts rutile above anatase, and hcp Co above bcc.", "Without a U, the gap in r²SCAN+rVV10 of a compound with moments on an open d shell can be several times too narrow.", "r²SCAN+rVV10 can choose the wrong magnetic order, or give one to a crystal that really has none."], "caution": "Some of these results are doubtful; see the notes after them.", "values": {"surface_energy_J_per_m2": null, "ionisation_energy_eV": null, "electron_affinity_eV": null}, "structure": {"cell": {"a": 5.386, "b": 6.854, "c": 11.232}, "sites": [["Rb", "4i", 0, 0, 0.3282], ["Fe", "4e", 0.2492, 0, 0], ["S", "4g", 0, 0.257, 0], ["S", "4j", 0.5, 0, 0.1583]], "relaxed_in": "r²SCAN+rVV10", "starting_structure": "a calculated one from the Materials Project", "slab": {"atoms": 24, "thickness_A": 17.6, "surface_cell": {"a": 5.39, "b": 7.11, "gamma": 67.7}}}, "ground_state": {"method": "r²SCAN+rVV10", "program": "dft", "energy_above_hull_meV_per_atom": 8, "magnetic_order": "antiferromagnetic"}, "notes_on_the_results": {"notes": ["More than 3.5 Å below the face, neighbouring atoms move 1.4 Å against each other as the slab relaxes, so it may no longer be a piece of this crystal. So its figures are unreliable, and none is given as a value.", "The remaining notes are on the crystal's structure and ground state.", "The crystal lies 8 meV per atom above another structure of this formula, one from the Materials Project in space group C2/c."], "on_the_method": {"known_error": "None applies, since it gives no value."}}, "run_times": {"this_property": ["The learned potential PET-OMat, first guess at the structure, which DFT may not use (8 atoms): 13 s on 4 vCPUs (Intel Xeon).", "The learned potential PET-OMat, screening and relaxations of candidate slabs, 3 runs (at most 96 atoms): from 37 s (1 face) to 2.7 min (12 faces) on 16 vCPUs, summing to 4.6 min.", "r²SCAN+rVV10 relaxation in a fixed cell, 5 runs (spin-polarised, cell with vacuum): from 24 s (32 atoms, 9 k-points, 2 steps) to 47 s (48 atoms, 6 k-points, 4 steps) on 16 vCPUs (AMD EPYC), summing to 3.2 min.", "r²SCAN+rVV10 single point, 6 runs (spin-polarised, cell with vacuum): from 15 s (24 atoms, 16 k-points) to 48 s (48 atoms, 8 k-points) on 16 vCPUs (AMD EPYC), summing to 2.6 min.", "r²SCAN+rVV10 single point, 4 runs (spin-polarised): from 16 s (8 atoms, 64 k-points) to 39 s (24 atoms, 6 k-points, cell with vacuum) on 4 vCPUs (AMD EPYC), summing to 96 s.", "r²SCAN+rVV10 single point with band energies, 2 runs (spin-polarised, cell with vacuum): 69 s (32 atoms, 12 k-points, bands at 22 k-points) and 1.8 min (48 atoms, 8 k-points, bands at 18 k-points) on 16 vCPUs (AMD EPYC).", "r²SCAN+rVV10 single point with band energies (8 atoms, 32 k-points, bands at 1 k-point, spin-polarised): 11 s on 4 vCPUs (AMD EPYC).", "HSE06 single point with band energies (8 atoms, 32 k-points, bands at 5 k-points, spin-polarised): 25 s on 16 vCPUs (AMD EPYC).", "HSE06 single point, 2 runs (6 k-points, spin-polarised, cell with vacuum): 77 s (24 atoms) and 2.6 min (32 atoms) on 16 vCPUs (AMD EPYC).", "Together these used 4.8 vCPU-hours.", "These runs were for 3 cuts of its faces together."]}}